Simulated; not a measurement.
{"formula": "Cr3RuN", "space_group": "Pm-3m", "property": "magnetic moments under pressure", "method": {"name": "r²SCAN, from cells of slightly less and more volume with the shape and atoms relaxed, at 0 K", "program": "dft", "known_error": "In our tests of r²SCAN on three strongly magnetic metals, the net moment's fall with pressure was within 12% of the measured one in two of them, but three times too small in YFe₂, and in 29 crystals whose d ln m/d ln V was 1 or more, another meta-GGA found no magnetic order in half, and typically differed by a factor of two in the rest."}, "notes": ["r²SCAN can give V, Cr or Mn moments that are too large, or that the real metal lacks, and may then make it far too soft. In one test, on ten metals in which a third or more of the atoms were of those elements and had at least 1 μB, three bulk moduli were 24 to 43% below the measured ones, and the rest within 18%.", "The remaining notes are on the crystal's structure and ground state.", "r²SCAN can give a metal moments that are too large, or that the real one lacks, and can choose the wrong order.", "r²SCAN puts the magnetic metals Cr, Fe and Co too low in energy beside many of their compounds, so this crystal's energy above the hull may be too high."], "caution": "The crystal's structure or ground state is in some doubt; see the notes after the results.", "structure": {"cell": {"a": 3.892}, "sites": [["Cr", "3c", 0, 0.5, 0.5], ["Ru", "1a", 0, 0, 0], ["N", "1b", 0.5, 0.5, 0.5]], "relaxed_in": "r²SCAN", "starting_structure": "a calculated one from the Alexandria database"}, "values": {"log_moment_slope_with_log_volume": 2.0, "hydrostatic_bulk_modulus_GPa": 161}, "ground_state": {"method": "r²SCAN", "program": "dft", "energy_above_hull_meV_per_atom": 192, "magnetic_order": "antiferromagnetic"}, "notes_on_the_results": {"notes": ["With 2% less and more volume (steps of 0.02 in ln V), and the shape and atoms relaxed, in the same magnetic order, the pressure changes by +3.36 and −3.07 GPa, which is a bulk modulus of 161 GPa.", "The integral of the spin density's size, which is 1.66 μB per atom, changes by −4.11% when squeezed and by +3.88% when stretched, so d ln m/d ln V is 2.00.", "The remaining notes are on the crystal's structure and ground state.", "In its magnetic order, a distortion strains the crystal by up to 1.1%, which is averaged out in the structure that is given."]}, "run_times": {"this_property": ["r²SCAN relaxation in a fixed cell, 7 runs (10 atoms, 9×9×9 k-mesh, spin-polarised, 1 step): 9 to 15 s each on 16 vCPUs (Intel Xeon), summing to 82 s."]}}